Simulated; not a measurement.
{"formula": "SrYPd2P2", "space_group": "P-3m1", "property": "relaxed structure and formation energy", "method": {"name": "r²SCAN", "program": "dft", "known_error": "On compounds other than oxides and halides in our tests, it missed measured formation enthalpies by 0.06 eV per atom and volumes by 1.6% on average. Its competing phases and elements may have used any of our builds. Put on one zero, their energies agreed within 0.13 meV per atom in nine of ten, but about one magnetic run in fifty ended in another state."}, "notes": ["A learned potential took the relaxation's first steps, and DFT finished it. No distortion of lower symmetry was looked for, except any that an order of spins or orbitals brings, so the crystal may be unstable against one.", "The hull is built from a list of measured and predicted phases of these elements, in the same method. Most of those were relaxed by a learned potential and then loosely by DFT, which in a few left the potential's cell as it was.", "In our tests the cohesive energies of 22 transition metals missed by 0.4 eV per atom on average, and a compound carries its elements' errors in proportion.", "The states at the Fermi level are averaged over about 0.1 eV.", "Our list of phases has no other structure of this formula, so none was compared."], "structure": {"cell": {"a": 4.148, "c": 8.202}, "sites": [["Sr", "1a", 0, 0, 0], ["Y", "1b", 0, 0, 0.5], ["Pd", "2d", "1/3", "2/3", 0.2678], ["P", "2d", "1/3", "2/3", 0.7276]], "relaxed_in": "r²SCAN", "before_relaxation": {"source": "a guess, made by putting other elements into a structure that a learned potential had relaxed, and scaling its cell", "space_group": "P-3m1", "cell": {"a": 4.126, "c": 8.316}, "sites": [["Sr", "1a", 0, 0, 0], ["Y", "1b", 0, 0, 0.5], ["Pd", "2d", "1/3", "2/3", 0.2784], ["P", "2d", "1/3", "2/3", 0.7314]]}}, "values": {"formation_energy_eV_per_atom": -1.282, "energy_above_hull_meV_per_atom": 0, "cohesive_energy_eV_per_atom": 4.76, "band_gap_eV": 0.0, "states_at_fermi_level_per_eV_per_atom": 0.21, "unenhanced_sommerfeld_coefficient_mJ_per_K2_per_mol_of_atoms": 0.49, "density_g_per_cm3": 6.13, "volume_Å3_per_atom": 20.37, "magnetic_order": "none", "dimensions_of_bonding": 3, "is_polar": false, "nearest_neighbours_Å": {"Pd–P": 2.4, "Y–P": 3.04, "Sr–Pd": 3.25}, "neighbours": {"Sr": "6 Pd at 3.25 Å and 6 P at 3.28 Å [SrP₆ octahedron, angles 79 to 101°]", "Y": "6 P at 3.04 Å and 6 Pd at 3.06 Å [YP₆ octahedron, angles 86 to 94°]", "Pd": "3 P at 2.40 Å, 3 Y at 3.06 Å and 3 Sr at 3.25 Å [PdP₃ trigonal plane]", "P": "3 Pd at 2.40 Å, 3 Y at 3.04 Å and 3 Sr at 3.28 Å"}, "lowest_mixture_of_other_formulas": [{"formula": "SrPd3P", "space_group": "I4_1md", "share_of_atoms": 0.417, "formation_energy_eV_per_atom": -0.86, "structure_is_from": "OQMD"}, {"formula": "YP", "space_group": "Fm-3m", "share_of_atoms": 0.333, "formation_energy_eV_per_atom": -1.872, "structure_is_from": "the Materials Project"}, {"formula": "SrPdP", "space_group": "P6_3/mmc", "share_of_atoms": 0.25, "formation_energy_eV_per_atom": -1.117, "structure_is_by_analogy": true}], "energy_above_that_mixture_meV_per_atom": -21}, "notes_on_the_results": {"notes": ["Through its 6 P, Sr shares faces with 2 Y, edges with 6 Sr and 6 Pd, and corners with 12 Y and 6 Pd. Through its 6 P, Y shares faces with 2 Sr, edges with 6 Y and 6 Pd, and corners with 12 Sr and 6 Pd. Through its 3 P, Pd shares edges with 3 Sr and 3 Y, and corners with 3 Sr, 3 Y and 6 Pd (Pd–P–Pd 120°).", "The formation energy is relative to fcc Sr (ferromagnetic in r²SCAN, unlike the real metal; the moments lower that metal by about 8 meV per Sr atom), hcp Y (ferromagnetic in r²SCAN, unlike the real metal; the moments lower that metal by about 40 meV per Y atom), fcc Pd (ferromagnetic in r²SCAN, unlike the real metal; the moments lower that metal by about 10 meV per Pd atom) and black P (measured enthalpies usually start from red P or else from white P, which lies higher).", "No lower state came from starting with parallel spins."]}, "run_times": {"relaxation_and_ground_state": ["The learned potential PET-MAD, first guess at the structure, which DFT may not use (6 atoms): 12 s on 4 vCPUs (AMD EPYC).", "r²SCAN single point, 5 runs (6 atoms): from 6 s (375 k-points, light settings) to 10 s (375 k-points, spin-polarised, light settings) on 4 vCPUs (AMD EPYC), summing to 42 s.", "r²SCAN relaxation (6 atoms, 375 k-points, 6 steps): 15 s on 4 vCPUs (AMD EPYC).", "r²SCAN single point with band energies (6 atoms, 450 k-points, bands at 212 k-points): 19 s on 4 vCPUs (AMD EPYC).", "Together these used 5.9 vCPU-minutes."]}}